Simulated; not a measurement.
{"formula": "Sc8CTe3S3", "space_group": "R-3m", "property": "relaxed structure and formation energy", "method": {"name": "r²SCAN", "program": "dft", "known_error": "On compounds other than oxides and halides in our tests, it missed measured formation enthalpies by 0.06 eV per atom and volumes by 1.6% on average. Its competing phases and elements may have used any of our builds. Put on one zero, their energies agreed within 0.13 meV per atom in nine of ten, but about one magnetic run in fifty ended in another state."}, "notes": ["A learned potential took the relaxation's first steps, and DFT finished it. No distortion of lower symmetry was looked for, except any that an order of spins or orbitals brings, so the crystal may be unstable against one.", "The values with spin–orbit coupling rest on a further run, with no atom moved. All the others leave it out.", "The hull is built from a list of measured and predicted phases of these elements, in the same method. Most of those were relaxed by a learned potential and then loosely by DFT, which in a few left the potential's cell as it was.", "In our tests the cohesive energies of 22 transition metals missed by 0.4 eV per atom on average, and a compound carries its elements' errors in proportion.", "The states at the Fermi level are averaged over about 0.1 eV.", "A label such as Sc1 counts that element's sites, in the structure's order.", "The formation energy is relative to hcp Sc (ferromagnetic in r²SCAN, unlike the real metal; the moments lower that metal by about 40 meV per Sc atom), graphite, trigonal Te and orthorhombic S₈.", "Our list of phases has no other structure of this formula, so none was compared."], "values": {"formation_energy_eV_per_atom": -1.459, "energy_above_hull_meV_per_atom": 84, "cohesive_energy_eV_per_atom": 5.16, "band_gap_eV": 0.0, "states_at_fermi_level_per_eV_per_atom": 0.47, "unenhanced_sommerfeld_coefficient_mJ_per_K2_per_mol_of_atoms": 1.1, "density_g_per_cm3": 4.33, "volume_Å3_per_atom": 21.75, "magnetic_order": "none", "formation_energy_with_spin_orbit_eV_per_atom": -1.456, "band_gap_with_spin_orbit_eV": 0.0, "states_at_fermi_level_with_spin_orbit_per_eV_per_atom": 0.47, "dimensions_of_bonding": 3, "is_polar": false, "nearest_neighbours_Å": {"Sc–C": 2.29, "Sc–S": 2.53, "Sc–Te": 2.93}, "neighbours": {"Sc1": "3 S at 2.53 Å, 3 Te at 2.98 Å and 3 Sc at 3.49 Å [ScS₃Te₃ octahedron, angles 79 to 97°]", "Sc2": "1 C at 2.29 Å, 2 S at 2.62 Å, 2 Te at 2.93 Å and 5 Sc (2 at 3.13, 2 at 3.34 and 1 at 3.49 Å)", "C": "6 Sc at 2.29 Å", "Te": "6 Sc (4 at 2.93 and 2 at 2.98 Å)", "S": "6 Sc (2 at 2.53 and 4 at 2.62 Å)"}, "lowest_mixture_of_other_formulas": [{"formula": "Sc3CS2", "space_group": "C2/m", "share_of_atoms": 0.4, "formation_energy_eV_per_atom": -1.777, "structure_is_by_analogy": true}, {"formula": "Sc2TeS", "space_group": "P6_3/mmc", "share_of_atoms": 0.267, "formation_energy_eV_per_atom": -1.759, "structure_is_by_analogy": true}, {"formula": "Sc2Te", "space_group": "Pnma", "share_of_atoms": 0.2, "formation_energy_eV_per_atom": -0.924, "structure_is_from": "the Materials Project"}, {"formula": "ScTe", "space_group": "P6_3/mmc", "share_of_atoms": 0.133, "formation_energy_eV_per_atom": -1.342, "structure_is_from": "the Materials Project"}], "energy_above_that_mixture_meV_per_atom": 84}, "structure": {"cell": {"a": 7.544, "c": 19.859}, "sites": [["Sc", "6c", 0, 0, 0.269], ["Sc", "18h", 0.1478, 0.8522, 0.0619], ["C", "3a", 0, 0, 0], ["Te", "9d", 0.5, 0, 0.5], ["S", "9e", 0.5, 0, 0]], "relaxed_in": "r²SCAN", "before_relaxation": {"source": "a calculated one from the Alexandria database", "space_group": "R-3m", "cell": {"a": 7.556, "c": 19.947}, "sites": [["Sc", "6c", 0, 0, 0.2691], ["Sc", "18h", 0.1476, 0.8524, 0.062], ["C", "3a", 0, 0, 0], ["Te", "9d", 0.5, 0, 0.5], ["S", "9e", 0.5, 0, 0]]}}, "notes_on_the_results": {"notes": ["Through its 3 Te and 3 S, Sc1 shares edges with 12 Sc, and corners with 6 Sc (Sc–S/Te–Sc 180°). Through its 1 C, 2 Te and 2 S, Sc2 shares edges with 8 Sc, and corners with 9 Sc (Sc–S/C/Te–Sc 107 to 180°).", "No lower state came from starting with parallel or opposed spins."]}, "run_times": {"relaxation_and_ground_state": ["The learned potential PET-MAD, first guess at the structure, which DFT may not use (15 atoms): 16 s on 4 vCPUs (AMD EPYC).", "r²SCAN single point, 6 runs (15 atoms): from 17 s (100 k-points, light settings) to 55 s (100 k-points, spin-polarised, light settings) on 4 vCPUs (Intel Xeon), summing to 4.0 min.", "r²SCAN single point, 5 runs: from 11 s (15 atoms, 320 k-points) to 25 s (15 atoms, 100 k-points, spin-polarised, light settings) on 16 vCPUs, summing to 81 s.", "r²SCAN relaxation (15 atoms, 5×5×5 k-mesh, 5 steps): 16 s on 16 vCPUs (Intel Xeon).", "r²SCAN single point with band energies (15 atoms, 162 k-points, bands at 101 k-points): 24 s on 16 vCPUs (Intel Xeon).", "r²SCAN single point with density of states (15 atoms, 4×4×4 k-mesh, 8×8×8 k-mesh for the density of states): 11 s on 16 vCPUs (Intel Xeon).", "r²SCAN+SOC single point with density of states (15 atoms, 4×4×4 k-mesh, 8×8×8 k-mesh for the density of states): 34 s on 16 vCPUs (Intel Xeon).", "Together these used 61 vCPU-minutes."]}}